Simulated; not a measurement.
{"formula": "K3PdF6", "space_group": "P2_1/c", "property": "orbital make-up of the electronic states", "method": {"name": "r²SCAN, with Löwdin's projections of the states", "program": "our DFT code", "known_error": "In our tests on 61 crystals, our DFT code and VASP agreed within 0.05 eV on a centre and 1 point on a share nine times in ten, but another choice of orbitals often changes a share by 10 to 60% of itself, and typically moves a centre by 0.1 eV, or by 0.3 for an early metal's d and 0.7 for a metal's p."}, "notes": ["Our DFT code projects the states on free atoms' orbitals, made orthogonal by Löwdin's method, and our own script averages over energy, so counts and shares are approximate.", "A shell's centre is the mean energy of the middle 80% of its filled states, over all its element's atoms, and its marks are the means around their 10% and 90% points. Its count includes its share of the bonds, so a formally empty shell has one too.", "What a shell has below the lowest energy that is counted, as in the 2s bands of N, O and F, is left out, so its count can be short.", "Energies are from the valence-band top, and states are counted down to −12 eV, or −17 for K 3p. A shell may have gaps between its marks, so its centre is a mean and needn't be a level. Weight in a distant band can pull a mark far out, and the centre too.", "The shares of the highest filled and the lowest empty state are means over any states that are degenerate with them. Those within 0.3 eV can differ, since a flatter band nearby can outweigh that state.", "The rest of the states lies in shells that aren't named, such as most elements' outer s, or in no orbital, as between the atoms. Most metals' empty p shells aren't projected on, so their neighbours' counts and shares take in part of that weight.", "The remaining notes are on the crystal's structure and ground state.", "r²SCAN can choose the wrong magnetic order, or give one to a crystal that really has none."], "caution": "The crystal's structure or ground state is in some doubt; see the notes after the results.", "structure": {"cell": {"a": 6.11, "b": 6.499, "c": 10.524, "beta": 125.08}, "sites": [["K", "2a", 0, 0, 0], ["K", "4e", 0.2257, 0.0601, 0.7478], ["Pd", "2d", 0.5, 0, 0.5], ["F", "4e", 0.1997, 0.1716, 0.461], ["F", "4e", 0.2476, 0.7275, 0.4271], ["F", "4e", 0.3901, 0.0483, 0.2869]], "relaxed_in": "r²SCAN", "starting_structure": "a calculated one from the Alexandria database"}, "values": {"filled_shells": {"K 3p": {"electrons_per_atom": 6.0, "centre_eV": -11.98, "lower_mark_eV": -12.1, "upper_mark_eV": -11.8}, "Pd 4d": {"electrons_per_atom": 7.9, "centre_eV": -3.17, "lower_mark_eV": -6.1, "upper_mark_eV": -1.0}, "F 2p": {"electrons_per_atom": 5.7, "centre_eV": -3.68, "lower_mark_eV": -5.4, "upper_mark_eV": -2.2}}, "shares_within_0.3_eV_of_the_valence_band_top_percent": {"Pd 4d": 49, "F 2p": 47, "the rest": 4}, "shares_within_0.3_eV_of_the_conduction_band_bottom_percent": {"Pd 4d": 55, "F 2p": 40, "the rest": 5}, "shares_of_the_highest_filled_state_percent": {"Pd 4d": 48, "F 2p": 48, "the rest": 4}, "shares_of_the_lowest_empty_state_percent": {"Pd 4d": 55, "F 2p": 39, "the rest": 6}, "other_spins_edge_below_the_valence_band_top_eV": 1.21, "other_spins_edge_above_the_conduction_band_bottom_eV": 0.54, "top_and_bottom_have_opposite_spins": false}, "ground_state": {"method": "r²SCAN", "program": "our DFT code", "energy_above_hull_meV_per_atom": 8, "magnetic_order": "ferromagnetic", "kind_of_order_is_decided_in_this_method": false}, "notes_on_the_results": {"notes": ["The highest energy at which K 3p holds most of the states is −11.72 eV, and the next band begins 5.10 eV above that.", "The remaining notes are on the crystal's structure and ground state.", "The magnetic order is undecided, since the lowest states are too close to rank with confidence.", "The gap depends on the order: in r²SCAN and on the same k-points, another state, with opposed spins and no net moment, has a gap that is 0.10 eV wider.", "Without a U, the gap in r²SCAN of a compound with moments on an open d shell can be several times too narrow."]}, "run_times": {"this_property": ["Our DFT code, r²SCAN single point with density of states (20 atoms, 48 k-points, 567-point k-mesh for the density of states, spin-polarised): 83 s on 16 vCPUs (Intel Xeon)."]}}